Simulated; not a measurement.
{"formula": "DyGa3", "space_group": "P6_3/mmc", "property": "Bader charges", "method": {"name": "r²SCAN, with Bader's analysis of the density", "program": "our DFT code", "known_error": "In our tests on ten compounds of lanthanides with 4f in the core, our DFT code's charge on the lanthanide was 0.03 to 0.08 e higher than VASP's, and no other element's differed by more."}, "notes": ["Sites are numbered by element in the order of the structure's list, and are given only where an element's atoms differ by 0.05 e or more.", "A Bader charge is not an oxidation state: in a salt it's usually smaller, and in an alloy it also counts how the atoms share the space.", "Our own script averages the atoms' charges, and gives any maximum of the density on a bond between two like atoms of a non-metal or metalloid to those atoms.", "Electrons between the atoms, as in an electride, count as an atom's unless the density has a maximum there.", "The remaining notes are on the crystal's structure and ground state.", "Dy is calculated as trivalent, with its 4f electrons held in the core, so their moment and levels are left out. Its PAW file is pslibrary's, regenerated with an added f projector that was set by agreement with VASP."], "structure": {"cell": {"a": 6.185, "c": 22.806}, "sites": [["Dy", "2b", 0, 0, 0.25], ["Dy", "4f", "1/3", "2/3", 0.0418], ["Dy", "4f", "1/3", "2/3", 0.6497], ["Ga", "6h", 0.4788, 0.9576, 0.25], ["Ga", "12k", 0.142, 0.284, 0.5524], ["Ga", "12k", 0.1745, 0.349, 0.1489]], "relaxed_in": "r²SCAN", "starting_structure": "a calculated one from the Materials Project"}, "values": {"mean_charges_e": {"Dy": 1.42, "Ga": -0.47}, "charges_of_unlike_sites_e": {"Dy1": 1.38, "Dy2": 1.42, "Dy3": 1.43}, "mean_basin_volumes_Å3": {"Dy": 16.9, "Ga": 19.5}}, "ground_state": {"method": "r²SCAN", "program": "our DFT code", "energy_above_hull_meV_per_atom": 6, "magnetic_order_without_4f_moments": "none"}, "notes_on_the_results": {"notes": ["The remaining notes are on the crystal's structure and ground state.", "The crystal lies 6 meV per atom above another structure of this formula, one from the Materials Project in space group P6_3/mmc too but with its atoms arranged differently."]}, "run_times": {"this_property": ["Our DFT code, r²SCAN single point with Bader charges (40 atoms, 192 k-points): 62 s on 16 vCPUs (Intel Xeon)."]}}